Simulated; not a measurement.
{"formula": "K2CoS2", "space_group": "Ibam", "property": "lattice thermal conductivity", "of": {"temperature_K": 300}, "method": {"name": "the phonons' Boltzmann equation with three-phonon, four-phonon and isotope scattering but none by spins, and wave-like tunnelling between branches, on forces from r²SCAN+rVV10", "program": "The DFT code, phono3py 4.13 and FourPhonon 1.3, with our own scripts for the force constants", "known_error": "In our test of r²SCAN near 300 K on 44 crystals that are bonded in three dimensions, it lay typically 13% above single crystals' measured values and 50% above polycrystals', and one in ten was off by a factor of 2. None of those was a metal or a magnet, or held hydrogen."}, "notes": ["The crystal is taken as perfectly ordered, and any mixing of its elements on one kind of site, as in a solid solution, would usually lower the conductivity, and greatly if their masses differ widely.", "The conductivity is a mean over directions, for the perfect lattice as it is at 0 K, whether or not that survives to this temperature.", "The force constants were fitted to the forces in 128 randomly displaced supercells, with Born charges found by perturbation theory with PBEsol+U, on the crystal as relaxed in that, with a U of 3.32 eV on Co.", "The forces are those of the antiferromagnetic state that was calculated, at 0 K. Heat that the spins carry is left out, and so is their scattering of phonons. That scattering would lower the lattice's part, above all where the spins are disordered. In our test at 300 K, MnF₂, MnO and MnTe, and NiO and Fe₂O₃ with a U, came out at 0.7 to 1.4 times their measured conductivities, but Cr₂O₃ at 3.4 times.", "The strongest bonds set the cubic forces' share, which says little of a loosely held atom.", "The carriers' medians are weighted by the heat that each mode carries, and that of the free path needn't be the product of the other two. These medians follow whichever modes still carry the heat, so more scattering can raise them.", "The carriers' speed along a direction is only its part that way, and the figures that name no direction are of the mean.", "Branches are counted from the lowest at each wavevector.", "The phonons' mesh has 990 wavevectors, and a listed mode's share of the heat is that of all its equivalent wavevectors together. The modes nearest Γ also stand for the longer waves that the mesh misses, so their shares, and those of the lowest frequencies, depend on the mesh.", "Tunnelling between branches is in the conductivity, and is left out of the shares of the heat and of the medians.", "The heat capacity and the diffusivity too are the vibrations' alone.", "Wavevectors q are in the reciprocal axes of the conventional cell. After ≡ comes the shortest equivalent one.", "The remaining notes are on the crystal's structure and ground state.", "Without a U, the gap in r²SCAN+rVV10 of a compound with moments on an open d shell can be several times too narrow.", "r²SCAN+rVV10 can choose the wrong magnetic order, or give one to a crystal that really has none."], "structure": {"cell": {"a": 6.642, "b": 12.521, "c": 6.029}, "sites": [["K", "8j", 0.1629, 0.3533, 0], ["Co", "4a", 0, 0, 0.25], ["S", "8j", 0.184, 0.1008, 0]], "relaxed_in": "r²SCAN+rVV10", "starting_structure": "a calculated one from the Materials Project"}, "values": {"conductivity_W_per_m_K": 1.9, "conductivity_by_axis_W_per_m_K": {"a": 1.7, "b": 1.3, "c": 2.8}, "isotopically_pure_conductivity_W_per_m_K": 1.9, "conductivity_in_100_nm_grains_W_per_m_K": 1.5, "conductivity_by_axis_within_one_100_nm_grain_W_per_m_K": {"a": 1.4, "b": 1.0, "c": 2.3}, "frequency_below_which_heat_is_carried_in_100_nm_grains_cm-1": {"50%": 53, "90%": 124}, "percent_of_heat_by_the_lowest_three_branches_in_100_nm_grains": 70, "lattice_thermal_diffusivity_mm2_per_s": 1.2, "isochoric_heat_capacity_MJ_per_m3_K": 1.55, "heat_carriers": {"median_free_path_nm": 15, "median_speed_km_per_s": 2.1, "median_lifetime_ps": 5.4, "percent_of_heat_capacity_that_carries_half_the_heat": 1.6}, "heat_carriers_along_the_best_direction": {"median_speed_km_per_s": 1.7, "median_lifetime_ps": 4.9, "percent_of_heat_capacity_that_carries_half_the_heat": 1.2}, "heat_carriers_along_the_worst_direction": {"median_speed_km_per_s": 1.5, "median_lifetime_ps": 6.3, "percent_of_heat_capacity_that_carries_half_the_heat": 0.46}, "frequency_below_which_heat_is_carried_cm-1": {"50%": 49, "90%": 118}, "percent_of_heat_by_frequency_cm-1": {"0 to 20": 14, "20 to 40": 28, "40 to 60": 23, "60 to 80": 11, "80 to 100": 6, "100 to 120": 7, "120 to 140": 5, "over 140": 5}, "percent_of_heat_by_branch": {"1": 26, "2": 26, "3": 24, "4": 3, "5": 1, "6": 2, "7 to 30": 18}, "modes_that_carry_the_most_heat": [{"branch": 3, "at": "q = (1/9, 1/5, 1/11)", "equivalent_wavevectors": 8, "frequency_cm-1": 38, "speed_km_per_s": 3.9, "lifetime_ps": 11, "percent_of_heat": 1.9}, {"branch": 3, "at": "q = (0, 0, 1/11)", "equivalent_wavevectors": 2, "frequency_cm-1": 25, "speed_km_per_s": 4.9, "lifetime_ps": 21, "percent_of_heat": 1.6}, {"branch": 3, "at": "q = (0, 1/5, 1/11)", "equivalent_wavevectors": 4, "frequency_cm-1": 29, "speed_km_per_s": 3.9, "lifetime_ps": 18, "percent_of_heat": 1.6}, {"branch": 1, "at": "q = (0, 1/5, 0)", "equivalent_wavevectors": 2, "frequency_cm-1": 8, "speed_km_per_s": 1.5, "lifetime_ps": 190, "percent_of_heat": 1.6}, {"branch": 3, "at": "q = (1/9, 0, 1/11)", "equivalent_wavevectors": 4, "frequency_cm-1": 33, "speed_km_per_s": 4.4, "lifetime_ps": 13, "percent_of_heat": 1.6}, {"branch": 2, "at": "q = (0, 0, 1/11)", "equivalent_wavevectors": 2, "frequency_cm-1": 12, "speed_km_per_s": 2.4, "lifetime_ps": 72, "percent_of_heat": 1.4}, {"branch": 1, "at": "q = (1/9, 1/5, 0)", "equivalent_wavevectors": 4, "frequency_cm-1": 16, "speed_km_per_s": 2.2, "lifetime_ps": 44, "percent_of_heat": 1.3}, {"branch": 3, "at": "q = (1/9, 0, 0)", "equivalent_wavevectors": 2, "frequency_cm-1": 23, "speed_km_per_s": 4.1, "lifetime_ps": 20, "percent_of_heat": 1.3}], "heat_capacity_weighted_anharmonic_linewidth_percent_of_frequency": 2.8, "cubic_forces_at_classical_thermal_displacements_percent_of_harmonic": 25, "four_phonon_percent_of_heat_carrying_phonons_scattering": 11, "tunnelling_percent_of_conductivity": 9}, "ground_state": {"method": "r²SCAN+rVV10", "program": "dft", "energy_above_hull_meV_per_atom": 0, "magnetic_order": "antiferromagnetic"}, "notes_on_the_results": {"notes": ["The conductivity would be 13% higher without four-phonon scattering, and 1% lower in the relaxation-time approximation.", "Our own correction for the longest sound waves, which phono3py's mesh samples poorly, gives 9% of the conductivity.", "The grains' walls are taken to scatter every phonon. The conductivity in grains includes 0.18 W/(m K) of tunnelling, which was calculated again with the walls' scattering added to the modes' widths. The values by axis within one grain include tunnelling.", "Tunnelling isn't calculated again for the mean values without four-phonon scattering and with one isotope of each element, but is held at 0.18 W/(m K).", "By the fitted force constants, the lowest optical mode at Γ is 94 cm⁻¹, with 83% of its kinetic energy on K and 13% on Co; and the lowest mode of the waves that double the cell, at the zone-boundary point q = (0, 0, 1) ≡ (0, 1, 0), is 28 cm⁻¹, moving the atoms mostly along c, with 34% of its kinetic energy on S, 34% on K and 33% on Co. Under 40 cm⁻¹ the fit can be off by tens of cm⁻¹, and can hide a weak instability. A mode can be low because its atoms are heavy, so these shares needn't show which atom is held most loosely.", "A separate calculation of its harmonic spectrum, by frozen waves, found no imaginary mode at its own wavevectors."]}, "run_times": {"this_property": ["Drawing of randomly displaced supercells: 1 s on 4 vCPUs (AMD EPYC).", "r²SCAN+rVV10 single point, 132 runs (spin-polarised): from 14 s (30 atoms, 12 k-points) to 46 s (50 atoms, 12 k-points) on 16 vCPUs (AMD EPYC), summing to 53 min.", "PBEsol+U single point, 5 runs (10 atoms, spin-polarised): from 7 s (3×3×3 k-mesh, light settings) to 17 s (147 k-points) on 4 vCPUs (AMD EPYC), summing to 47 s.", "PBEsol+U search for the lowest filling of the orbitals, 2 runs (10 atoms, 16 k-points, spin-polarised, light settings): 7 to 9 s each on 4 vCPUs (AMD EPYC).", "PBEsol+U relaxation (10 atoms, 48 k-points, spin-polarised, 5 steps): 16 s on 4 vCPUs (AMD EPYC).", "PBEsol+U single point with band energies, 2 runs (10 atoms, 147 k-points, spin-polarised): 16 s (bands at 50 k-points) and 18 s (bands at 64 k-points) on 16 vCPUs (AMD EPYC).", "PBEsol+U DFPT permittivity and Born charges with their ground state (10 atoms, 72 k-points, further k-points of its own for the field's response, spin-polarised): 43 s on 16 vCPUs (AMD EPYC).", "phono3py and FourPhonon, phonon Boltzmann transport with three-phonon scattering and randomly sampled four-phonon processes, after a fit of force constants to given forces (10 atoms, 990 three-phonon q-points): 4.1 min on 16 vCPUs (AMD EPYC).", "Together these used 16 vCPU-hours."]}}